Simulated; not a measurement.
{"formula": "Cs3Pu3SbS8", "space_group": "R-3m", "property": "Mössbauer parameters", "of": {"nucleus": "121Sb"}, "method": {"name": "r²SCAN+rVV10", "program": "dft", "known_error": "In our tests its isomer shifts missed 16 measured ones by 0.5 mm/s on average, and its quadrupole couplings missed 83 measured ones of various elements, three of them Sb's, by 10% in the median."}, "notes": ["The parameters are for atoms at rest. Velocities are for the γ ray of 37.13 keV. The coupling is eQVzz, for the ground level's tabulated quadrupole moment Q of −543 mb (Stone, IAEA, INDC(NDS)-0833, 2021).", "The hyperfine field rests on the calculated magnetic order, leaves out its orbital and dipolar parts, and isn't given as a value. At Sb in Pd₂MnSb it was 15% too large (Phys. Rev. C 13, OSTI 7362589).", "The isomer shift is against InSb, from the density at the nucleus by a straight line that is fitted to the measured shifts of 16 sites. In our tests that line put InSb itself at +0.47 mm/s, and not at zero. How well it ranks similar crystals hasn't been tested.", "Spin–orbit coupling is left out, which can move the gradients at and beside Pu and Sb. In our tests it moved some heavy elements' by next to nothing, and Bi's in Bi₂Se₃ by over half.", "The gradients are those of the magnetic state, whose order, uneven filling of the orbitals or slight distortion can give a site a gradient or an asymmetry that the structure's symmetry forbids.", "The remaining notes are on the crystal's structure and ground state.", "A partly filled 5f shell has several states in r²SCAN, and a calculation can end in one that is up to 0.1 eV per atom above the lowest, with another gap and another ranking of the magnetic orders.", "r²SCAN+rVV10 can give a metal moments that are too large, or that the real one lacks, and can choose the wrong order."], "caution": "The crystal's structure or ground state is in some doubt; see the notes after the results.", "values": {"sites": {"Sb": {"isomer_shift_mm_per_s": -8.56, "quadrupole_coupling_mm_per_s": 1.5, "Vzz_1e21_V_per_m2": -3.43, "asymmetry": 0, "Vzz_axis": "along c", "contact_hyperfine_field_T": null}}}, "structure": {"cell": {"a": 8.18, "c": 24.177}, "sites": [["Cs", "9d", 0.5, 0, 0.5], ["Pu", "9e", 0.5, 0, 0], ["Sb", "3a", 0, 0, 0], ["S", "6c", 0, 0, 0.2723], ["S", "18h", 0.1671, 0.8329, 0.6075]], "relaxed_in": "r²SCAN+rVV10", "starting_structure": "a calculated one from the Alexandria database"}, "ground_state": {"method": "r²SCAN+rVV10", "program": "dft", "energy_above_hull_meV_per_atom": 23, "magnetic_order": "ferromagnetic", "kind_of_order_is_decided_in_this_method": false}, "notes_on_the_results": {"notes": ["At Sb the calculation gives a contact hyperfine field of −24.7 T, counted as positive along the crystal's net spin moment.", "By Löwdin's projections, Sb's valence shell holds 1.93 s and 2.18 p electrons, of which the p orbital along the axis of Vzz holds 0.76 electrons, and the two across it 0.71 each on average. These counts move charge from anions to cations, so they compare only between sites with like neighbours, and to about 0.03 electron. In our tests an imbalance of under 0.2 electron followed the gradient poorly. In a few test crystals an s electron was worth about −19 mm/s of shift, and a p electron +1.", "The remaining notes are on the crystal's structure and ground state.", "The ground state's moments on plutonium are the spins alone, without the orbital moments that spin–orbit coupling brings. The real moments on plutonium, and their order, may be quite different, or they may vanish.", "The magnetic order is undecided, since the lowest states are too close to rank with confidence.", "The ground state's Fermi level lies less than 0.1 eV below a gap of about 0.4 eV, with 1 hole between them for every 15 atoms. r²SCAN puts the filled 5f levels of plutonium too high and the empty ones too low, which can close a gap, and then makes its magnetic order unreliable."]}, "run_times": {"this_property": ["r²SCAN+rVV10 single point with electric field gradients, 2 runs (15 atoms, spin-polarised): 80 s (200 k-points) and 92 s (448 k-points) on 16 vCPUs (Intel Xeon).", "r²SCAN+rVV10 single point (15 atoms, 200 k-points, spin-polarised): 81 s on 16 vCPUs (Intel Xeon).", "Together these used 67 vCPU-minutes."]}}